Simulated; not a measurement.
{"formula": "C8H6O5Zn", "space_group": "Pca2_1", "property": "spin–orbit splittings at the band edges", "method": {"name": "r²SCAN with spin–orbit coupling", "program": "dft", "known_error": "In our tests on 11 semiconductors with no atom heavier than tellurium, r²SCAN's split-off energies were typically 5% under the measured ones (in Carrier and Wei, arXiv:cond-mat/0403409), while its gaps are usually too narrow, and its spin splittings have had only one test against measurement (Sakano et al., arXiv:1205.3005)."}, "notes": ["The bands, and so the gap, were made self-consistent with spin–orbit coupling, with no atom moved.", "Coordinates of k are in the reciprocal axes of the conventional cell.", "The remaining notes are on the crystal's structure and ground state.", "The gap in r²SCAN+rVV10 is typically 20 to 30% too narrow, by our tests."], "structure": {"cell": {"a": 8.279, "b": 5.947, "c": 16.781}, "sites": [["Zn", "4a", 0.1414, 0.0962, -0.0004], ["H", "4a", -0.0015, 0.4526, 0.4053], ["H", "4a", 0.0419, 0.595, 0.6514], ["H", "4a", 0.0809, 0.76, 0.7859], ["H", "4a", 0.1391, 0.3834, 0.5274], ["H", "4a", 0.1686, 0.9915, 0.2573], ["H", "4a", 0.19, 0.5132, 0.0251], ["C", "4a", 0.0082, 0.5009, 0.7042], ["C", "4a", 0.0149, 0.5259, 0.3468], ["C", "4a", 0.0299, 0.5937, 0.7792], ["C", "4a", 0.0594, 0.7132, 0.1963], ["C", "4a", 0.083, 0.8139, 0.1164], ["C", "4a", 0.0886, 0.7358, 0.339], ["C", "4a", 0.1105, 0.8294, 0.2638], ["C", "4a", 0.1558, 0.8524, 0.4097], ["O", "4a", 0.0498, 0.7017, 0.0542], ["O", "4a", 0.088, 0.8412, 0.4774], ["O", "4a", 0.1386, 0.0124, 0.1121], ["O", "4a", 0.213, 0.9582, 0.9003], ["O", "4a", 0.2539, 0.3899, 0.0019]], "relaxed_in": "r²SCAN+rVV10", "starting_structure": "a measured one from the Crystallography Open Database"}, "values": {"r²SCAN_gap_without_the_coupling_eV": 3.89, "r²SCAN_gap_with_the_coupling_eV": 3.89, "valence_top_at": "near k = (0, 0.33, 0)", "conduction_bottom_at": "zone-boundary point k = (0, 0.5, 0)", "valence_spin_splitting_meV": 0, "conduction_spin_splitting_meV": 0, "conduction_spin_splitting_coefficient_α_eV_Å": "under 0.05"}, "ground_state": {"method": "r²SCAN+rVV10", "program": "dft", "energy_above_hull_meV_per_atom": 151, "magnetic_order": "none"}, "notes_on_the_results": {"notes": ["Without the coupling, neither edge is a threefold level that lies clear of the other bands, so no split-off energy is given.", "Spins at the valence edge: the band's two branches lie within 1 meV of each other. The edge lies 0.176 Å⁻¹ from the zone-boundary point k = (0, 0.5, 0), where time reversal makes them meet, and 17 meV higher than the band there. That is more than the splitting, so the edge has been moved by something else, and no linear coefficient describes it.", "Spins at the conduction edge: the band's two branches lie within 1 meV of each other. Near the zone-boundary point k = (0, 0.5, 0) they have no splitting that is linear in k, or one with a coefficient under 0.05 eV Å."]}, "run_times": {"this_property": ["r²SCAN single point, 2 runs (80 atoms): 16 s (12 k-points) and 48 s (60 k-points) on 16 vCPUs (Intel Xeon).", "r²SCAN single point with band energies, 2 runs (80 atoms, 12 k-points): 23 s (bands at 11 k-points) and 44 s (bands at 23 k-points) on 16 vCPUs (Intel Xeon).", "r²SCAN+SOC single point with band energies (80 atoms, 12 k-points, with a search for the band edges over many further k-points): 7.3 min on 16 vCPUs (Intel Xeon).", "Together these used 2.5 vCPU-hours."]}}